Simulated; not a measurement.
{"formula": "ScNi3Zn2", "space_group": "P6/mmm", "property": "Bader charges", "method": {"name": "r²SCAN, with Bader's analysis of the density", "program": "our DFT code", "known_error": "In our tests on over 100 crystals, our DFT code's and VASP's mean charges of an element differed by 0.01 e in the median, and by about 0.3 e at most, in perchlorates, where our DFT code's match a calculation with all the electrons."}, "notes": ["A Bader charge is not an oxidation state: in a salt it's usually smaller, and in an alloy it also counts how the atoms share the space.", "Our own script averages the atoms' charges, and gives any maximum of the density on a bond between two like atoms of a non-metal or metalloid to those atoms.", "Electrons between the atoms, as in an electride, count as an atom's unless the density has a maximum there."], "values": {"mean_charges_e": {"Sc": 1.64, "Ni": -0.47, "Zn": -0.12}, "mean_basin_volumes_Å3": {"Sc": 11.8, "Ni": 14.5, "Zn": 13.1}}, "structure": {"cell": {"a": 4.954, "c": 3.836}, "sites": [["Sc", "1a", 0, 0, 0], ["Ni", "3g", 0.5, 0, 0.5], ["Zn", "2c", "1/3", "2/3", 0]], "relaxed_in": "r²SCAN", "starting_structure": "a calculated one from the Alexandria database"}, "ground_state": {"method": "r²SCAN", "program": "our DFT code", "energy_above_hull_meV_per_atom": 83, "magnetic_order": "none"}, "run_times": {"this_property": ["Our DFT code, r²SCAN single point with Bader charges (6 atoms, 1,300 k-points): 15 s on 4 vCPUs (AMD EPYC)."]}}